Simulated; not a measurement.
{"formula": "IrH7F12", "space_group": "C2/m", "property": "magnetic ground state among collinear orders", "method": {"name": "r²SCAN+rVV10", "program": "dft", "known_error": "On insulators without a U in our tests, it told rightly whether a magnet has a net moment or is an antiferromagnet in 124 of 135, missed measured ordered moments by 0.4 μB on average, and gave an order to 9 of 22 that really have none. Its competing phases and elements may have used any of our builds. Put on one zero, their energies agreed within 0.13 meV per atom in nine of ten, but about one magnetic run in fifty ended in another state."}, "notes": ["The moments are spins alone, and a site's is that within a sphere whose radius is about 0.4 of its atom's shortest bond. That holds only a third to three quarters of a 4d or 5d ion's spin.", "A label such as F1 counts that element's sites, in the structure's order.", "The values with spin–orbit coupling rest on a further run, with no atom moved and the spins started along c. All the others leave it out.", "Without a U, the gap in r²SCAN+rVV10 of a compound with moments on an open d shell can be several times too narrow.", "The magnetic orders were compared without spin–orbit coupling, which is strong on Ir, and can change which is lowest."], "caution": "Some of these results are doubtful; see the notes after them.", "values": {"magnetic_order": "antiferromagnetic", "kind_of_order_is_decided_in_this_method": true, "net_moment_μB_per_formula_unit": 0.0, "site_moments_μB": {"Ir": [0.9, -0.9], "F1": [0.04, -0.04], "F5": [0.13, -0.13]}, "with_spin_orbit": {"sizes_of_spin_moments_μB": {"Ir": 0.8}}, "without_it_on_the_same_k_points": {"sizes_of_spin_moments_μB": {"Ir": 0.9}}, "list_of_orders": [{"order": "the ground state's order (spins opposed in all of the Ir–Ir pairs at 5.05 Å, all at 5.74 Å and half at 7.71 Å)", "energy_meV_per_magnetic_atom": -2.1}, {"order": "spins opposed in none of the Ir–Ir pairs at 5.05 Å, all at 5.74 Å and half at 7.71 Å", "energy_meV_per_magnetic_atom": -1.3}, {"order": "spins opposed in all of the Ir–Ir pairs at 5.05 Å, none at 5.74 Å and none at 7.71 Å", "energy_meV_per_magnetic_atom": -0.9}, {"order": "spins opposed in all of the Ir–Ir pairs at 5.05 Å, none at 5.74 Å and all at 7.71 Å", "energy_meV_per_magnetic_atom": -0.8}, {"order": "parallel spins", "energy_meV_per_magnetic_atom": 0}]}, "structure": {"cell": {"a": 14.305, "b": 5.739, "c": 5.049, "beta": 109.19}, "sites": [["Ir", "2a", 0, 0, 0], ["H", "2d", 0, 0.5, 0.5], ["H", "4i", 0.186, 0, 0.8296], ["H", "4i", 0.273, 0, 0.5933], ["H", "4i", 0.3641, 0, 0.3719], ["F", "4i", 0.0801, 0, 0.7601], ["F", "4i", 0.2562, 0, 0.8498], ["F", "4i", 0.2769, 0, 0.4005], ["F", "4i", 0.4273, 0, 0.3166], ["F", "8j", 0.0796, 0.2343, 0.2202]], "relaxed_in": "r²SCAN+rVV10", "starting_structure": "a guess, made by putting other elements into another crystal's structure, and relaxing or resizing it with learned potentials"}, "ground_state": {"method": "r²SCAN+rVV10", "program": "dft", "energy_above_hull_meV_per_atom": 6}, "notes_on_the_results": {"notes": ["By their coarse meshes of k-points, the list's energies can be several meV off.", "Spins are opposed in all of the Ir–Ir pairs at 5.05 Å and in all at 5.74 Å. The spins form alternating (1 1 −1) layers, 3.8 Å apart.", "This is the lowest state found from seven collinear starts. The list's distances and energies, per Ir, are from rougher runs with fewer k-points, on the structure relaxed from parallel spins. With the full k-points, and relaxed only where that promised a gain, this state lies 2.1 meV per Ir below parallel spins. Relaxing this order promised next to no gain, so its structure is the one to which the parallel start relaxed. The list leaves out further states, from 0.0 up.", "By the formula's charges, its Ir has four 5d electrons, and in an octahedron spin–orbit coupling usually leaves such an ion with no moment (J = 0). So the real crystal may well have no moments on Ir, and no order of them. In our tests K₂OsBr₆ and Ba₂YIrO₆ kept their moments even with the coupling, though both are really non-magnetic (Warzanowski et al., doi:10.1103/PhysRevB.108.125120, 2023; and Hammerath et al., arXiv:1707.06027, 2017)."]}}